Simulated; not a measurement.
{"formula": "UB2", "space_group": "P6/mmm", "property": "relaxed structure and ground state", "method": {"name": "optB86b-vdW", "program": "VASP 6.6.1", "in_general": "The crystal is relaxed with density functional theory in VASP, a plane-wave PAW code, using optB86b-vdW, a nonlocal van der Waals functional, with spin. DFT starts from a learned potential's guess (PET-MAD or PET-OMat) where that lies near the starting structure, and from the starting structure too where the guess goes far. A few collinear magnetic orders are tried wherever a moment survives, and the relaxation keeps the starting symmetry unless such an order lowers it. All this is at 0 K, for perfectly ordered crystals, without zero-point energy, spin–orbit coupling or a Hubbard U. VASP gives the energies, forces and stresses, and our own optimiser moves the atoms and the cell, with the stress corrected for the finite cutoff.", "caveats": ["Spin–orbit coupling, which is left out, splits the 5f bands of uranium, and DFT can miss strong correlation in them, so the real states at the Fermi level may be quite different."]}, "notes": ["Uranium has no stable isotope, so this crystal is radioactive."], "structure": {"cell": {"a": 3.079, "c": 4.02}, "sites": [["U", "1a", 0, 0, 0], ["B", "2d", "1/3", "2/3", 0.5]], "relaxed_in": "optB86b-vdW", "starting_structure": "a measured one from the Crystallography Open Database", "before_relaxation": {"space_group": "P6/mmm", "cell": {"a": 3.13, "c": 3.989}, "sites": [["U", "1a", 0, 0, 0], ["B", "2d", "1/3", "2/3", 0.5]]}}, "values": {"volume_Å3_per_atom": 11.0, "density_g_per_cm3": 13.06, "formation_energy_eV_per_atom": -0.607, "band_gap_eV": 0.0, "magnetic_order": "none"}, "measured": ["Measured at an unlisted temperature: a = 3.130 Å and c = 3.989 Å (Toth et al., Monatshefte für Chemie - Chemical Monthly, 1961; COD 1510847). The relaxed volume is 2.5% smaller."], "notes_on_the_results": {"notes": ["Relaxed UB₂: space group P6/mmm, 3 atoms in the primitive cell, 11.00 Å³ per atom, 13.06 g/cm³", "Neighbours: U has 12 B at 2.68 Å and 6 U at 3.08 Å. B has 3 B at 1.78 Å and 6 U at 2.68 Å.", "Formation energy: −0.607 eV per atom, from α-U (space group Cmcm) and α-rhombohedral B (space group R-3m).", "Magnetism: no moments. No lower state came from starting with parallel spins.", "Band gap (optB86b-vdW): none, so it is a metal. The density of states at the Fermi level, averaged over about 0.1 eV, is 0.85 per eV per atom. Spin–orbit coupling, which is left out, splits the 5f bands of uranium, and DFT can miss strong correlation in them, so the real states at the Fermi level may be quite different."]}, "run_times": {"this_calculation": ["VASP, optB86b-vdW single point, 3 runs (3 atoms, light settings): from 12 s (800 k-points) to 39 s (180 k-points, spin-polarised) on 16 vCPUs (AMD EPYC), summing to 85 s.", "The learned potential PET-OMat, finite-difference Hessian to precondition DFT's relaxation, 2 runs (3 atoms): 11 to 12 s each on 4 vCPUs (AMD EPYC).", "VASP, optB86b-vdW relaxation, 2 runs (3 atoms, 3 steps): 39 s (800 k-points) and 68 s (3,757 k-points) on 16 vCPUs (AMD EPYC).", "VASP, optB86b-vdW single point with band energies (3 atoms, 1,690 k-points, bands at 255 k-points): 30 s on 16 vCPUs (AMD EPYC).", "Together these used 61 vCPU-minutes."]}}